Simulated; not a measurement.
{"formula": "Mg5CuIn4", "space_group": "P4/mmm", "property": "Bader charges", "method": {"name": "r²SCAN, with Bader's analysis of the density", "program": "our DFT code", "known_error": "In our tests on over 100 crystals, our DFT code's and VASP's mean charges of an element differed by 0.01 e in the median, and by about 0.3 e at most, in perchlorates, where our DFT code's match a calculation with all the electrons."}, "notes": ["Sites are numbered by element in the order of the structure's list, and are given only where an element's atoms differ by 0.05 e or more.", "A Bader charge is not an oxidation state: in a salt it's usually smaller, and in an alloy it also counts how the atoms share the space.", "Our own script averages the atoms' charges, and gives any maximum of the density on a bond between two like atoms of a non-metal or metalloid to those atoms.", "Electrons between the atoms, as in an electride, count as an atom's unless the density has a maximum there."], "structure": {"cell": {"a": 3.216, "c": 20.479}, "sites": [["Mg", "1a", 0, 0, 0], ["Mg", "2g", 0, 0, 0.2149], ["Mg", "2g", 0, 0, 0.4269], ["Cu", "1d", 0.5, 0.5, 0.5], ["In", "2h", 0.5, 0.5, 0.1071], ["In", "2h", 0.5, 0.5, 0.3201]], "relaxed_in": "r²SCAN", "starting_structure": "a calculated one from the Alexandria database"}, "values": {"mean_charges_e": {"Mg": 1.46, "Cu": -1.92, "In": -1.35}, "charges_of_unlike_sites_e": {"Mg1": 1.41, "Mg2": 1.43, "Mg3": 1.52, "In1": -1.41, "In2": -1.29}, "mean_basin_volumes_Å3": {"Mg": 7.6, "Cu": 28.7, "In": 36.3}}, "ground_state": {"method": "r²SCAN", "program": "our DFT code", "energy_above_hull_meV_per_atom": 22, "magnetic_order": "none"}, "run_times": {"this_property": ["Our DFT code, r²SCAN single point with Bader charges (10 atoms, 484 k-points): 26 s on 4 vCPUs (AMD EPYC)."]}}